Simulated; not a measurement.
{"formula": "Mn2P3", "space_group": "C2/m", "property": "magnetic moments under pressure", "method": {"name": "r²SCAN, from cells of slightly less and more volume with the shape and atoms relaxed, at 0 K", "program": "dft", "known_error": "In our tests of r²SCAN on three strongly magnetic metals, the net moment's fall with pressure was within 12% of the measured one in two of them, but three times too small in YFe₂, and in 29 crystals whose d ln m/d ln V was 1 or more, another meta-GGA found no magnetic order in half, and typically differed by a factor of two in the rest."}, "notes": ["r²SCAN can give V, Cr or Mn moments that are too large, or that the real metal lacks, and may then make it far too soft. In one test, on ten metals in which a third or more of the atoms were of those elements and had at least 1 μB, three bulk moduli were 24 to 43% below the measured ones, and the rest within 18%.", "The remaining notes are on the crystal's structure and ground state.", "r²SCAN can give a metal moments that are too large, or that the real one lacks, and can choose the wrong order."], "values": {"log_moment_slope_with_log_volume": 2.36, "hydrostatic_bulk_modulus_GPa": 73.0}, "structure": {"cell": {"a": 11.453, "b": 3.336, "c": 8.407, "beta": 122.47}, "sites": [["Mn", "4i", 0.1399, 0, 0.3583], ["Mn", "4i", 0.2462, 0, 0.1331], ["P", "4i", 0.0992, 0, 0.8197], ["P", "4i", 0.3813, 0, 0.4642], ["P", "4i", 0.396, 0, 0.8681]], "relaxed_in": "r²SCAN", "starting_structure": "a calculated one from the Alexandria database"}, "ground_state": {"method": "r²SCAN", "program": "dft", "energy_above_hull_meV_per_atom": 66, "magnetic_order": "antiferromagnetic"}, "notes_on_the_results": {"notes": ["With 2% less and more volume (steps of 0.02 in ln V), and the shape and atoms relaxed, in the same magnetic order, the pressure changes by +1.55 and −1.37 GPa, which is a bulk modulus of 73.0 GPa. Each 1% of volume changes a by 0.31%, b by 0.36% and c by 0.37%, and the angles too.", "The integral of the spin density's size, which is 1.04 μB per atom, changes by −4.86% when squeezed and by +4.57% when stretched, so d ln m/d ln V is 2.36."]}, "run_times": {"this_property": ["r²SCAN relaxation in a fixed cell, 9 runs (10 atoms, 735 k-points, spin-polarised): from 28 s (2 steps) to 65 s (5 steps) on 16 vCPUs, summing to 6.8 min."]}}